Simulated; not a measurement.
{"formula": "CaBi2O4", "space_group": "C2/c", "property": "electronic permittivity and Born charges", "method": {"name": "HSE06 perturbation theory, with the ions held, on the structure from r²SCAN", "program": "dft", "known_error": "In our tests of HSE06 on 19 crystals without moments, the electronic permittivity was typically 2% from the measured one, and at worst 35% too low."}, "notes": ["Those differ slightly, which adds to the error of any difference between the runs, and can by itself fail a check.", "The indices and the reflectance, at normal incidence, hold well below the gap and above the vibrations, and the polarisability is by Clausius and Mossotti's relation. A single permittivity is a mean over directions, and the single index and the reflectance follow from the mean electronic permittivity. The principal indices are listed lowest first, and the birefringence is their spread.", "Tensors have x along a and y in the plane of a and b, and a Born tensor is that of the atom at its site's listed position, with a row for each direction of the field. An element's sites are numbered in the structure's order.", "The structure's stability wasn't tested in HSE06.", "The values leave out spin–orbit coupling.", "The remaining notes are on the crystal's structure and ground state.", "With spin–orbit coupling a gap in r²SCAN is usually too narrow, so it needn't be nearer the real one than the gap without."], "caution": "Some of these results are doubtful; see the notes after them.", "structure": {"cell": {"a": 16.814, "b": 11.64, "c": 12.342, "beta": 125.02}, "sites": [["Ca", "8f", 0.0469, 0.1007, 0.4188], ["Ca", "8f", 0.2066, 0.2129, 0.3365], ["Bi", "8f", 0.0624, 0.4065, 0.4395], ["Bi", "8f", 0.0844, 0.26, 0.9888], ["Bi", "8f", 0.1472, 0.0976, 0.7683], ["Bi", "8f", 0.1911, 0.4618, 0.7844], ["O", "8f", 0.004, 0.1069, 0.9242], ["O", "8f", 0.0597, 0.3657, 0.6054], ["O", "8f", 0.0644, 0.2834, 0.1392], ["O", "8f", 0.1019, 0.062, 0.2844], ["O", "8f", 0.1452, 0.2722, 0.4532], ["O", "8f", 0.1873, 0.0826, 0.6356], ["O", "8f", 0.2002, 0.4899, 0.6216], ["O", "8f", 0.2239, 0.1844, 0.1595]], "relaxed_in": "r²SCAN", "starting_structure": "a calculated one from the Materials Project"}, "values": {"electronic_permittivity": 4.29, "refractive_index": 2.07, "principal_refractive_indices": [2.001, 2.052, 2.154], "birefringence": 0.153, "reflectance_below_the_gap": 0.121, "electronic_polarisability_Å3_per_formula_unit": 15.4, "electronic_permittivity_tensor": [[4.45, 0, 0.29], [0, 4.21, 0], [0.29, 0, 4.19]], "born_charges_e": [{"site": "Ca1", "mean": 2.46, "tensor": [[2.23, 0.06, -0.04], [0, 2.51, 0.4], [-0.09, 0.31, 2.63]]}, {"site": "Ca2", "mean": 2.49, "tensor": [[2.47, -0.04, 0.1], [-0.06, 2.42, 0.12], [0.02, -0.03, 2.58]]}, {"site": "Bi1", "mean": 3.32, "tensor": [[3.63, 0.22, 0.51], [0.27, 3.24, 0.6], [0.18, 0.5, 3.11]]}, {"site": "Bi2", "mean": 3.62, "tensor": [[3.95, -0.65, 1.1], [-1.19, 3.63, -0.12], [1.27, 0.11, 3.28]]}, {"site": "Bi3", "mean": 3.35, "tensor": [[4.02, 0.3, 0.63], [-0.43, 3.03, -0.83], [0.99, -0.54, 3.0]]}, {"site": "Bi4", "mean": 3.41, "tensor": [[3.15, 0.37, 1.01], [0.44, 3.66, 0.32], [0.8, -0.17, 3.41]]}, {"site": "O1", "mean": -2.24, "tensor": [[-1.99, -0.36, -0.85], [-0.96, -2.38, -0.98], [-0.96, -0.78, -2.36]]}, {"site": "O2", "mean": -2.58, "tensor": [[-2.74, -0.96, -0.51], [-0.97, -2.2, -0.68], [-0.55, -0.52, -2.81]]}, {"site": "O3", "mean": -2.3, "tensor": [[-2.64, 0.82, -0.08], [1.06, -2.14, -0.14], [-0.07, 0.31, -2.12]]}, {"site": "O4", "mean": -2.13, "tensor": [[-2.11, 0.77, -0.02], [0.29, -2.62, -0.26], [0.03, -0.19, -1.67]]}, {"site": "O5", "mean": -2.17, "tensor": [[-2.43, 0.86, -0.09], [0.68, -2.43, -0.03], [0.26, -0.21, -1.65]]}, {"site": "O6", "mean": -2.23, "tensor": [[-2.87, 0.85, 0.17], [0.97, -1.84, 0.32], [-0.21, 0.32, -1.99]]}, {"site": "O7", "mean": -2.48, "tensor": [[-2.38, -0.66, -0.81], [-0.93, -2.05, -0.44], [-0.5, -0.5, -3.02]]}, {"site": "O8", "mean": -2.51, "tensor": [[-2.29, 1.07, -1.12], [1.05, -2.84, 0.96], [-1.17, 1.35, -2.39]]}]}, "ground_state": {"method": "r²SCAN", "program": "dft", "energy_above_hull_meV_per_atom": 0, "magnetic_order": "none"}, "notes_on_the_results": {"notes": ["The field's k-mesh was a little too coarse. So HSE06's response is corrected by two thirds of the change that r²SCAN shows from that mesh to a converged one, since HSE06's electronic permittivity changed by about that share in our tests. Uncorrected, the mean electronic permittivity is 4.23.", "The remaining notes are on the crystal's structure and ground state.", "Learned potentials relaxed some other structures of this formula and put them higher, and DFT didn't calculate them, so one may still be lower.", "The ground state's band edges weren't searched for again with spin–orbit coupling, so its gap with that may be too wide.", "Without spin–orbit coupling, a wide gap in r²SCAN of an oxide of Bi is typically within about 10% of the measured edge of absorption."]}, "run_times": {"this_property": ["HSE06 single point (56 atoms, 4 k-points): 40 s on 16 vCPUs (AMD EPYC).", "HSE06 DFPT permittivity and Born charges with their ground state (56 atoms, 4 k-points): 46 min on 32 vCPUs (AMD EPYC).", "r²SCAN DFPT permittivity and Born charges with their ground state (56 atoms, 4 k-points): 10 min on 16 vCPUs (AMD EPYC).", "r²SCAN DFPT permittivity and Born charges with their ground state (56 atoms, 12 k-points, further k-points of its own for the field's response): 97 s on 16 vCPUs (AMD EPYC).", "Together these used 28 vCPU-hours."]}}